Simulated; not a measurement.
{"formula": "GaNbF6", "space_group": "P312", "property": "orbital make-up of the electronic states", "method": {"name": "r²SCAN, with Löwdin's projections of the states", "program": "our DFT code", "known_error": "In our tests on 61 crystals, our DFT code and VASP agreed within 0.05 eV on a centre and 1 point on a share nine times in ten, but another choice of orbitals often changes a share by 10 to 60% of itself, and typically moves a centre by 0.1 eV, or by 0.3 for an early metal's d and 0.7 for a metal's p."}, "notes": ["Our DFT code projects the states on free atoms' orbitals, made orthogonal by Löwdin's method, and our own script averages over energy, so counts and shares are approximate.", "A shell's centre is the mean energy of the middle 80% of its filled states, over all its element's atoms, and its marks are the means around their 10% and 90% points. Its count includes its share of the bonds, so a formally empty shell has one too.", "What a shell has below the lowest energy that is counted, as in the 2s bands of N, O and F, is left out, so its count can be short.", "Energies are from the valence-band top, and states are counted down to −12 eV, or −17 for Ga 4s. A shell may have gaps between its marks, so its centre is a mean and needn't be a level. Weight in a distant band can pull a mark far out, and the centre too.", "The shares of the highest filled and the lowest empty state are means over any states that are degenerate with them. Those within 0.3 eV can differ, since a flatter band nearby can outweigh that state.", "The rest of the states lies in shells that aren't named, such as most elements' outer s, or in no orbital, as between the atoms. Most metals' empty p shells aren't projected on, so their neighbours' counts and shares take in part of that weight.", "The remaining notes are on the crystal's structure and ground state.", "The gap of a halide in r²SCAN is typically 25 to 35% too narrow, by our tests."], "structure": {"cell": {"a": 5.3, "c": 5.81}, "sites": [["Ga", "1a", 0, 0, 0], ["Nb", "1d", "1/3", "2/3", 0.5], ["F", "6l", 0.0415, 0.3747, 0.3079]], "relaxed_in": "r²SCAN", "starting_structure": "a calculated one from the Alexandria database"}, "values": {"filled_shells": {"Ga 4s": {"electrons_per_atom": 1.9, "centre_eV": -0.97, "lower_mark_eV": -5.0, "upper_mark_eV": -0.2}, "Ga 4p": {"electrons_per_atom": 0.3, "centre_eV": -4.33, "lower_mark_eV": -5.9, "upper_mark_eV": -3.3}, "Nb 4d": {"electrons_per_atom": 2.2, "centre_eV": -5.28, "lower_mark_eV": -6.0, "upper_mark_eV": -4.6}, "F 2p": {"electrons_per_atom": 5.5, "centre_eV": -3.77, "lower_mark_eV": -5.5, "upper_mark_eV": -2.8}}, "shares_within_0.3_eV_of_the_valence_band_top_percent": {"Ga 4s": 72, "F 2p": 22, "Nb 4d": 2, "the rest": 3}, "shares_within_0.3_eV_of_the_conduction_band_bottom_percent": {"Nb 4d": 70, "F 2p": 22, "Ga 4p": 2, "the rest": 5}, "shares_of_the_highest_filled_state_percent": {"Ga 4s": 69, "F 2p": 29, "the rest": 2}, "shares_of_the_lowest_empty_state_percent": {"Nb 4d": 69, "F 2p": 20, "Ga 4p": 6, "the rest": 6}}, "ground_state": {"method": "r²SCAN", "program": "our DFT code", "energy_above_hull_meV_per_atom": 75, "magnetic_order": "none"}, "run_times": {"this_property": ["Our DFT code, r²SCAN single point with density of states (8 atoms, 180 k-points, 1,440-point k-mesh for the density of states): 12 s on 16 vCPUs (AMD EPYC)."]}}